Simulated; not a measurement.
{"material": "amorphous Ga₃₀Zn₂₉In₂₁Al₂₀ oxide", "family": "amorphous oxide semiconductors", "design": {"base": "In", "second": "Al", "second_percent": 20, "third": "Zn", "third_percent": 29, "fourth": "Ga", "fourth_percent": 30}, "nominal_atomic_percent": {"Al": 8.49, "Ga": 12.74, "In": 8.92, "O": 57.54, "Zn": 12.31}, "method": "One cell of this glass, which learned potentials quenched from the melt and DFT then relaxed. One cell's values scatter about the glass's. Springs kept the hot anions from pairing. So fast a quench leaves more disorder than a real glass has, and the composition may really crystallise or unmix. VASP then calculated the cells in r²SCAN+rVV10 at one k-point, without spin. A cell counts as relaxed if no force is over 0.15 eV/Å. A learned potential proposes how the ions follow a strain or a field, and directions in which it slides are pinned. That can leave one cell's modulus a fifth too high. The moduli are Voigt's averages, an upper bound. Neighbours are counted within 1.32 times the cation's usual distance to its three nearest anions, and their means are over the cations. The mean bond length averages each kind of bond's median. The formation energy is from the elements' crystals and molecules, whose runs had their own cutoff and k-meshes, with no correction. The electrons' responses are plain r²SCAN's. The spectrum is of independent electrons on a finer mesh, with the empty bands raised by HSE06's shift. Tauc's line is fitted where α is 30,000 to 200,000 per cm, and no gap is given where it ends well below the cells' lowest transitions. The index is at 633 nm, from ε∞ in a finite field, with that spectrum's dispersion.", "check_against_measurements": {"summary": "Against measurements on dense films and bulk glasses of oxides and oxynitrides, this method's mean error, and its root-mean-square error in a change, were: density 1% low and 5% (45 cases); Young's modulus 18% low and 21% (29 cases); index 1% high and 3% (34 cases); dielectric constant κ 3% low and 37% (76 cases); Tauc gap 13% low and 23% (31 cases, and 1 with no value). Over amorphous materials of all sorts, they were 1% high and 2% for 50 bond lengths, and 1% high and 13% for 53 coordination numbers. No formation energy or thermal conductivity was compared.", "properties": {"density": {"bar": "met", "least_change_taken_as_resolved": "12%"}, "Young's modulus": {"bar": "missed, with an error in a change of 21% (23% among films), against a bar of 11% and 64% for predicting no change", "least_change_taken_as_resolved": "26%"}, "refractive index": {"bar": "missed, with an error in a change of 4.1% among films, against a bar of 3.5% and 19% for predicting no change", "least_change_taken_as_resolved": "7%"}, "dielectric constant κ": {"bar": "missed, with an error in a change of 37% (45% among films), against a bar of 15% and 90% for predicting no change", "least_change_taken_as_resolved": "57%"}, "mean bond length": {"bar": "missed, with an error in a change of 2.7% among films, against a bar of 2% and 22% for predicting no change", "least_change_taken_as_resolved": "4%"}, "mean coordination number": {"bar": "missed, with an error in a change of 13% (15% among films), against a bar of 10% and 69% for predicting no change", "least_change_taken_as_resolved": "17%"}}}, "atoms_in_the_cell": {"Al": 8, "Ga": 13, "In": 9, "O": 57, "Zn": 12}, "density_g_per_cm3": 5.244, "youngs_modulus_gpa": 100.06, "mean_coordination": 4.69, "mean_bond_length_angstrom": 1.972, "formation_energy_ev_per_atom": -2.071, "bulk_modulus_gpa": 103.125, "shear_modulus_gpa": 37.384, "failures": [], "structure_from_the_learned_potential": {"cubic_cell_side_angstrom": 10.704, "positions_angstrom": {"Al": [[2.32, 0.534, 6.316], [9.272, 3.176, 7.23], [8.583, 4.953, 2.68], [7.95, 8.171, 2.527], [5.735, 4.8, 0.66], [1.07, 3.065, 5.002], [1.399, 10.36, 9.158], [9.055, 9.073, 8.424]], "Ga": [[1.258, 6.186, 5.578], [5.118, 0.457, 4.833], [1.685, 2.372, 0.243], [5.189, 8.811, 2.762], [7.156, 8.629, 5.7], [3.255, 8.294, 10.253], [6.331, 3.265, 3.753], [0.746, 4.399, 2.797], [1.478, 7.676, 8.012], [1.274, 5.503, 10.684], [3.4, 6.78, 2.126], [1.231, 2.886, 7.973], [8.133, 1.11, 5.142]], "In": [[0.093, 7.609, 2.621], [4.688, 9.743, 7.866], [7.803, 1.919, 1.517], [4.486, 6.727, 5.94], [8.78, 4.183, 10.01], [6.491, 10.034, 10.531], [10.365, 9.258, 5.298], [6.641, 4.563, 6.68], [3.911, 4.36, 8.636]], "O": [[9.378, 8.292, 1.178], [5.219, 5.854, 7.873], [7.683, 6.407, 2.288], [6.787, 10.533, 5.358], [1.782, 9.476, 0.027], [7.53, 1.832, 3.574], [7.718, 4.438, 4.147], [0.651, 0.956, 10.269], [3.889, 7.449, 3.793], [5.467, 0.43, 9.104], [7.963, 2.382, 6.457], [5.017, 3.563, 10.238], [4.068, 0.344, 6.368], [8.222, 7.558, 8.87], [5.309, 5.025, 5.059], [1.024, 9.848, 2.733], [1.645, 6.479, 1.658], [6.637, 8.872, 1.541], [0.15, 9.132, 8.54], [10.11, 2.767, 8.747], [0.093, 3.319, 6.411], [5.472, 8.444, 6.508], [1.31, 3.968, 1.138], [2.272, 1.88, 5.246], [4.44, 5.881, 1.004], [9.478, 0.675, 1.444], [4.188, 10.164, 3.566], [7.49, 6.681, 6.011], [8.402, 10.249, 9.525], [9.851, 0.542, 4.907], [1.639, 4.722, 4.5], [2.985, 1.473, 1.135], [6.578, 8.172, 3.914], [5.94, 3.61, 1.972], [0.284, 2.74, 3.474], [5.096, 8.43, 9.631], [1.019, 7.629, 4.459], [1.692, 1.005, 7.906], [7.069, 5.564, 10.413], [6.074, 0.839, 1.189], [1.625, 9.756, 5.784], [0.132, 6.715, 7.003], [2.002, 3.637, 9.554], [8.436, 4.646, 7.798], [2.624, 3.86, 7.071], [10.147, 5.617, 3.041], [2.237, 6.751, 9.578], [2.721, 9.173, 8.464], [9.169, 8.499, 3.77], [3.752, 8.565, 1.421], [2.6, 6.887, 6.656], [10.207, 5.704, 10.227], [5.018, 2.274, 4.531], [8.747, 9.101, 6.672], [5.315, 3.125, 7.467], [8.809, 3.776, 1.418], [7.768, 2.343, 10.002]], "Zn": [[10.492, 0.891, 3.101], [2.648, 10.354, 1.697], [10.622, 9.907, 0.897], [8.952, 6.504, 7.269], [4.74, 2.168, 1.009], [6.135, 2.201, 8.953], [6.775, 6.19, 4.18], [2.529, 8.999, 4.229], [9.41, 1.181, 9.864], [8.712, 6.931, 10.694], [3.936, 2.974, 5.939], [6.265, 6.911, 9.123]]}}, "structure_relaxed_by_dft": {"cubic_cell_side_angstrom": 10.685, "positions_angstrom": {"Al": [[2.311, 0.523, 6.314], [9.253, 3.183, 7.232], [8.585, 4.939, 2.678], [7.942, 8.163, 2.514], [5.724, 4.789, 0.647], [1.047, 3.049, 4.982], [1.394, 10.336, 9.145], [9.043, 9.061, 8.412]], "Ga": [[1.271, 6.156, 5.571], [5.106, 0.462, 4.818], [1.676, 2.364, 0.243], [5.185, 8.799, 2.745], [7.147, 8.618, 5.687], [3.259, 8.266, 10.235], [6.286, 3.299, 3.767], [0.75, 4.401, 2.786], [1.491, 7.665, 7.984], [1.278, 5.481, 10.648], [3.391, 6.754, 2.132], [1.231, 2.891, 7.954], [8.115, 1.122, 5.14]], "In": [[0.1, 7.609, 2.616], [4.684, 9.721, 7.851], [7.762, 1.928, 1.531], [4.497, 6.702, 5.903], [8.761, 4.181, 10.001], [6.487, 10.026, 10.51], [10.352, 9.241, 5.289], [6.64, 4.545, 6.657], [3.905, 4.377, 8.617]], "O": [[9.366, 8.287, 1.177], [5.22, 5.844, 7.835], [7.687, 6.395, 2.28], [6.772, 10.518, 5.367], [1.783, 9.452, 0.035], [7.477, 1.831, 3.58], [7.738, 4.421, 4.148], [0.644, 0.94, 10.254], [3.892, 7.409, 3.802], [5.447, 0.435, 9.089], [7.932, 2.392, 6.467], [5.004, 3.56, 10.21], [4.057, 0.345, 6.359], [8.199, 7.557, 8.853], [5.326, 4.993, 5.005], [1.011, 9.829, 2.74], [1.634, 6.468, 1.647], [6.636, 8.856, 1.525], [0.148, 9.117, 8.525], [10.096, 2.774, 8.747], [0.078, 3.324, 6.393], [5.455, 8.428, 6.487], [1.306, 3.956, 1.133], [2.24, 1.861, 5.24], [4.419, 5.86, 0.987], [9.436, 0.68, 1.437], [4.161, 10.133, 3.562], [7.472, 6.662, 6.003], [8.385, 10.24, 9.504], [9.839, 0.55, 4.918], [1.652, 4.693, 4.486], [2.972, 1.466, 1.147], [6.568, 8.161, 3.901], [5.952, 3.611, 1.96], [0.259, 2.739, 3.458], [5.098, 8.414, 9.613], [1.026, 7.608, 4.453], [1.697, 1.008, 7.904], [7.058, 5.554, 10.391], [6.04, 0.823, 1.202], [1.621, 9.715, 5.811], [0.142, 6.685, 6.997], [2.009, 3.645, 9.536], [8.414, 4.646, 7.803], [2.616, 3.876, 7.049], [10.133, 5.625, 3.062], [2.259, 6.721, 9.548], [2.719, 9.164, 8.451], [9.145, 8.493, 3.77], [3.754, 8.538, 1.422], [2.618, 6.877, 6.637], [10.188, 5.702, 10.199], [4.97, 2.272, 4.509], [8.738, 9.077, 6.663], [5.3, 3.13, 7.441], [8.816, 3.766, 1.419], [7.738, 2.348, 10.0]], "Zn": [[10.466, 0.887, 3.091], [2.652, 10.328, 1.713], [10.602, 9.903, 0.886], [8.944, 6.496, 7.257], [4.723, 2.165, 0.984], [6.132, 2.195, 8.909], [6.802, 6.186, 4.162], [2.539, 8.965, 4.256], [9.384, 1.19, 9.87], [8.697, 6.929, 10.672], [3.907, 2.942, 5.94], [6.262, 6.901, 9.092]]}}, "run_times": ["melt and quench on the learned potential PET-MAD-S 1.6 (with VASP's single points, to correct its pressure), 6 runs (99 to 101 atoms): 2,155 to 3,870 s each on 16 vCPUs (AMD EPYC, Intel Xeon).", "r²SCAN+rVV10 relaxation in VASP, 6 runs (99 to 101 atoms): 871 to 7,910 s each on 16 vCPUs (AMD EPYC).", "r²SCAN response to a field in VASP, 4 runs (99 to 101 atoms): 1,295 to 2,804 s each on 16 vCPUs (AMD EPYC, Intel Xeon).", "r²SCAN+rVV10 force constants in VASP, 4 runs (99 to 101 atoms): 1,203 to 2,801 s each on 16 vCPUs (AMD EPYC).", "r²SCAN+rVV10 elastic constants in VASP, 6 runs (99 to 101 atoms): 2,144 to 3,846 s each on 16 vCPUs (AMD EPYC, Intel Xeon).", "HSE06 levels in VASP, 4 runs (99 to 101 atoms): 229 to 365 s each on 16 vCPUs (AMD EPYC, Intel Xeon).", "r²SCAN optical spectrum in VASP, 4 runs (99 to 101 atoms): 1,697 to 2,660 s each on 16 vCPUs (AMD EPYC, Intel Xeon)."]}